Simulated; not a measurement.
{"guest": "Zr", "face": "Al₃Sc(111)", "about": "Zr in place of Al, from the face inwards. That bears on whether it gathers at the face of a growing film of Al3Sc, or is buried in it. The face was cut from the crystal with a = 4.09 Å, with Al and Sc outermost.", "method": "Plane-wave PAW DFT in VASP 6.6.1, with its usual datasets at 450 eV. rev-vdW-DF2 made the structures, from the proposals of the learned potential PET-MAD. RPBE, BEEF-vdW and r²SCAN+rVV10 are single points on those, with all lengths scaled to each one's own lattice. The face is an ideal one, in a small cell with no other defect, and energies are electronic unless they say otherwise. The slab is Al54Sc18, 12.0 Å thick with its lowest 24 atoms held, in a cell of 0.87 nm² by 25.3 Å. Its k-mesh is 2×2 shifted for structures and 4×4 shifted for energies, which are extrapolated from a Gaussian smearing of 0.2 eV, and have a dipole correction. The slab's runs have no spin, and each state was tested for a magnet from one start in rev-vdW-DF2. Against rev-vdW-DF2's, lengths are +1.1% in RPBE, +0.1% in BEEF-vdW, -0.3% in r²SCAN+rVV10. The guest is counted from solid Zr, and the atom that it replaces from solid Al, which needn't be in equilibrium with this compound.", "search": "One Al atom was replaced in each of 3 of its planes. At each site, PET-MAD relaxed 32 starts up to 1.5 Å off the site, and DFT the lowest one or two that stayed within 2.4 Å of it and left the other atoms on theirs. Any structure in which whole planes of the film had slid was set aside, even if lower, since these values are for the unfaulted film. The guest may be lower between the atoms, on top of the face, or where a neighbour has filled the site, none of which is sought here, and nor is any barrier.", "known_errors": ["Our check against measurements, mostly quoted ones, had only lone atoms in pure metals, with no halogen and only two on a lattice site. It added the interstitials' zero-point energies. For the deepest H's energy against the enthalpy of solution in the bulk, in 14 cases (H), rev-vdW-DF2 was off by a mean 0.11 eV (24% of their mean size), and by 21% in the changes between them, which met our mark. The first figure is 42% in RPBE, 52% in BEEF-vdW and 23% in r²SCAN+rVV10. For the face's state against the deepest, beside the enthalpy of segregation, in 15 cases (C, S, Si and H), rev-vdW-DF2 was off by a mean 0.29 eV (23% of their mean size), and by 56% in the changes between them, which missed our mark. The first figure is 25% in RPBE, 25% in BEEF-vdW and 30% in r²SCAN+rVV10. Those on a lattice site were off by 0.70 eV (50%) and 0.75 eV (79%), against measurements that we had marked beforehand as weak.", "In random samples, the differences between a case's states and tops moved by a mean 0.01 eV (1% of their mean size) and at most 0.10 eV, in 174 cases, with two more k-points each way in rev-vdW-DF2. Lone atoms' formation energies then moved by a mean 0.01 eV (1% of their mean size) and at most 0.14 eV, in 171 cases. The Bader charges' grid wasn't tested.", "Our DFT code, a second code with its own datasets, differed on the energies between states and tops by a mean 0.02 eV (1% of their mean size) and at most 0.14 eV, in 122 cases, and in r²SCAN+rVV10 by a mean 0.02 eV (1% of their mean size) and at most 0.15 eV, in 122 cases. It didn't repeat the formation energies.", "On lattice sites, a larger slab moved those differences in rev-vdW-DF2 by a mean 0.11 eV (13% of their mean size) and at most 0.53 eV, in 18 cases, and the formation energies by a mean 0.09 eV (5% of their mean size) and at most 0.59 eV, in 20 cases.", "Between the atoms, a larger slab moved those differences in rev-vdW-DF2 by a mean 0.08 eV (4% of their mean size) and at most 0.37 eV, in 9 cases, and the formation energies by a mean 0.05 eV (4% of their mean size) and at most 0.20 eV, in 9 cases.", "With three times the starts, on the same potential, 1 of 119 states and 1 of 15 tops were new or over 0.05 eV lower."], "sites": [{"site_under_the_outermost_atoms_Å": 0.0, "the_guest_lies": "in the site", "formation_energy_eV": {"rev-vdW-DF2": 0.87, "RPBE": 0.77, "BEEF-vdW": 0.8, "r²SCAN+rVV10": 0.81, "range": "0.10 eV, 12% of their mean size", "signs": "agree"}, "energy_over_that_at_4.9_Å_eV": {"rev-vdW-DF2": -0.22, "RPBE": -0.26, "BEEF-vdW": -0.32, "r²SCAN+rVV10": -0.39, "range": "0.17 eV, 57% of their mean size", "signs": "agree"}, "in_rev-vdW-DF2": {"move_off_the_site_Å": 0.13, "height_over_the_clean_face's_outermost_atoms_Å": 0.12, "nearest_neighbours_Å": {"Sc": [2.93, 2.93, 3.17], "Al": [2.95, 2.95, 2.96, 2.96, 3.08, 3.08]}, "bader_charge_e": 0.44, "largest_move_of_a_film_atom_Å": 0.09, "it_and_its_neighbours_Å": "Zr 0.00 0.00 0.12; Sc -2.50 1.48 -0.23; Sc 2.53 -1.43 -0.23; Al -2.58 -1.41 -0.08; Al 0.08 -2.94 -0.08; Al 0.01 2.96 -0.04; Al 2.56 1.48 -0.04; Al -0.77 1.45 -2.48; Al 1.64 0.06 -2.48; Sc -0.83 -1.43 -2.57"}}, {"site_under_the_outermost_atoms_Å": 2.5, "the_guest_lies": "in the site", "formation_energy_eV": {"rev-vdW-DF2": 0.92, "RPBE": 0.87, "BEEF-vdW": 0.93, "r²SCAN+rVV10": 1.0, "range": "0.13 eV, 14% of their mean size", "signs": "agree"}, "energy_over_that_at_4.9_Å_eV": {"rev-vdW-DF2": -0.17, "RPBE": -0.16, "BEEF-vdW": -0.18, "r²SCAN+rVV10": -0.2, "range": "0.04 eV, 23% of their mean size", "signs": "agree"}, "in_rev-vdW-DF2": {"move_off_the_site_Å": 0.12, "height_over_the_clean_face's_outermost_atoms_Å": -2.39, "nearest_neighbours_Å": {"Al": [2.88, 2.88, 2.95, 2.95, 2.95, 2.95, 3.0, 3.0], "Sc": [2.94, 2.97, 2.97, 3.07]}, "bader_charge_e": 0.4, "largest_move_of_a_film_atom_Å": 0.2, "it_and_its_neighbours_Å": "Zr 0.00 0.00 -2.39; Al -2.51 -1.40 -2.55; Al 0.05 -2.87 -2.55; Sc 0.90 1.55 -0.05; Al 2.54 1.49 -2.47; Al 0.02 2.95 -2.47; Al -1.70 0.06 0.02; Al 0.90 -1.44 0.02; Sc 2.59 -1.44 -2.57; Sc -2.54 1.52 -2.57; Al 1.67 0.04 -4.88; Al -0.80 1.47 -4.88; Sc -0.83 -1.44 -4.96"}}, {"site_under_the_outermost_atoms_Å": 4.9, "the_guest_lies": "in the site", "formation_energy_eV": {"rev-vdW-DF2": 1.09, "RPBE": 1.03, "BEEF-vdW": 1.12, "r²SCAN+rVV10": 1.2, "range": "0.17 eV, 15% of their mean size", "signs": "agree"}, "in_rev-vdW-DF2": {"move_off_the_site_Å": 0.11, "height_over_the_clean_face's_outermost_atoms_Å": -4.82, "nearest_neighbours_Å": {"Al": [2.9, 2.9, 2.91, 2.91, 2.92, 2.92, 2.96, 2.96], "Sc": [2.97, 2.97, 3.0, 3.03]}, "bader_charge_e": 0.41, "largest_move_of_a_film_atom_Å": 0.2, "it_and_its_neighbours_Å": "Zr 0.00 0.00 -4.82; Al 0.03 -2.90 -4.94; Al -2.52 -1.42 -4.94; Al 2.50 1.48 -4.88; Al 0.03 2.91 -4.88; Al 0.93 -1.42 -2.44; Al -1.69 0.10 -2.44; Al -0.80 1.46 -7.26; Al 1.67 0.03 -7.26; Sc 2.59 -1.46 -4.89; Sc -2.56 1.51 -4.89; Sc 0.88 1.53 -2.40; Sc -0.84 -1.46 -7.33"}}], "run_times": ["rev-vdW-DF2 single points on a crystal at several volumes in VASP, 3 runs (1 to 4 atoms): 289 to 396 s each on 16 vCPUs (AMD EPYC, Intel Xeon).", "RPBE single points on a crystal at several volumes in VASP, 3 runs (1 to 4 atoms): 19 to 52 s each on 16 vCPUs (AMD EPYC, Intel Xeon).", "BEEF-vdW single points on a crystal at several volumes in VASP, 3 runs (1 to 4 atoms): 347 to 408 s each on 16 vCPUs (AMD EPYC, Intel Xeon).", "r²SCAN+rVV10 single points on a crystal at several volumes in VASP, 3 runs (1 to 4 atoms): 100 to 272 s each on 16 vCPUs (AMD EPYC).", "a search with the learned potential PET-MAD, 4 runs (72 atoms): 58 to 66 s each on 16 vCPUs (AMD EPYC).", "rev-vdW-DF2 relaxation of a slab in VASP, with the learned potential PET-MAD choosing the steps, 5 runs (72 atoms): 397 to 982 s each on 16 vCPUs (AMD EPYC).", "rev-vdW-DF2 single point on a slab in VASP, with Bader's charges by critic2, 4 runs (72 atoms): 544 to 904 s each on 16 vCPUs (AMD EPYC, Intel Xeon).", "RPBE, BEEF-vdW and r²SCAN+rVV10 single points on a slab in VASP, 4 runs (72 atoms): 3,068 to 6,012 s each on 16 vCPUs (AMD EPYC, Intel Xeon).", "rev-vdW-DF2 test for spin in VASP, 4 runs (72 atoms): 769 to 1,397 s each on 16 vCPUs (AMD EPYC, Intel Xeon)."]}